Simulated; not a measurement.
{"formula": "K2SiO2(OH)2·5H2O", "space_group": "P2_1", "property": "electric field gradients and quadrupole couplings", "method": {"name": "r²SCAN+rVV10", "program": "dft", "known_error": "In our tests on 74 crystals, 83 quadrupole couplings of various elements lay typically 10% from the measured ones, and within 25% four times in five, though small ones can be far off."}, "notes": ["The gradients are for atoms at rest. Vzz is the tensor's principal value of largest size. A coupling is the size of eQVzz/h, for the isotope's tabulated quadrupole moment Q (Stone, IAEA, INDC(NDS)-0833, 2021). A site's number counts its element's sites in the structure's order.", "Our tests had no ²H. Where water or a CH₃, NH₃ or NH₄ group turns, a measured coupling is an average, and can be far smaller.", "The remaining notes are on the crystal's structure and ground state.", "The gap in r²SCAN+rVV10 is typically 20 to 30% too narrow, by our tests."], "caution": "Some of these results are doubtful; see the notes after them.", "structure": {"cell": {"a": 6.567, "b": 5.892, "c": 11.804, "beta": 96.86}, "sites": [["K", "2a", 0.061, 0, 0.1393], ["K", "2a", 0.3988, 0.8875, 0.3973], ["H", "2a", 0.0754, 0.4928, 0.6175], ["H", "2a", 0.0748, 0.7383, 0.6731], ["H", "2a", 0.044, 0.5243, 0.2415], ["H", "2a", 0.122, 0.1994, 0.5129], ["H", "2a", 0.1893, 0.1371, 0.6449], ["H", "2a", 0.2622, 0.5316, 0.1894], ["H", "2a", 0.3129, 0.677, 0.0149], ["H", "2a", 0.3303, 0.2926, 1.0001], ["H", "2a", 0.4071, 0.8695, 0.6705], ["H", "2a", 0.4236, 0.4113, 0.852], ["H", "2a", 0.3635, 0.4078, 0.3421], ["H", "2a", 0.4733, 0.1477, 0.1627], ["Si", "2a", 0.3201, 0.9682, 0.8836], ["O", "2a", 0.014, 0.1238, 0.37], ["O", "2a", 0.1942, 0.2546, 0.5853], ["O", "2a", 0.205, 0.9414, 0.756], ["O", "2a", 0.2211, 0.7778, 0.9663], ["O", "2a", 0.1853, 0.5864, 0.2514], ["O", "2a", 0.2564, 0.2222, 0.9284], ["O", "2a", 0.434, 0.4353, 0.1029], ["O", "2a", 0.5105, 0.8435, 0.6181], ["O", "2a", 0.4759, -0.0105, 0.1883]], "relaxed_in": "r²SCAN+rVV10", "starting_structure": "a guess, made by putting other elements into another crystal's structure, and relaxing or resizing it with learned potentials"}, "values": {"sites": {"K1": {"Vzz_1e21_V_per_m2": -2.12, "asymmetry": 0.46, "Vzz_axis": "at 19° to its shortest bond (to O)", "isotope": "39K", "quadrupole_coupling_size_MHz": 3.09, "highest_NQR_line_MHz": 1.6}, "K2": {"Vzz_1e21_V_per_m2": -2.18, "asymmetry": 0.24, "Vzz_axis": "towards a neighbouring O", "isotope": "39K", "quadrupole_coupling_size_MHz": 3.17, "highest_NQR_line_MHz": 1.6}, "H1": {"Vzz_1e21_V_per_m2": 2.96, "asymmetry": 0.12, "isotope": "2H", "quadrupole_coupling_size_MHz": 0.205, "highest_NQR_line_MHz": 0.159}, "H2": {"Vzz_1e21_V_per_m2": 2.97, "asymmetry": 0.1, "isotope": "2H", "quadrupole_coupling_size_MHz": 0.205, "highest_NQR_line_MHz": 0.159}, "H3": {"Vzz_1e21_V_per_m2": 2.98, "asymmetry": 0.11, "isotope": "2H", "quadrupole_coupling_size_MHz": 0.206, "highest_NQR_line_MHz": 0.16}, "H4": {"Vzz_1e21_V_per_m2": 3.37, "asymmetry": 0.11, "isotope": "2H", "quadrupole_coupling_size_MHz": 0.233, "highest_NQR_line_MHz": 0.181}, "H5": {"Vzz_1e21_V_per_m2": 3.03, "asymmetry": 0.12, "isotope": "2H", "quadrupole_coupling_size_MHz": 0.209, "highest_NQR_line_MHz": 0.163}, "H6": {"Vzz_1e21_V_per_m2": 2.95, "asymmetry": 0.1, "isotope": "2H", "quadrupole_coupling_size_MHz": 0.204, "highest_NQR_line_MHz": 0.158}, "H7": {"Vzz_1e21_V_per_m2": 3.48, "asymmetry": 0.06, "isotope": "2H", "quadrupole_coupling_size_MHz": 0.24, "highest_NQR_line_MHz": 0.184}, "H8": {"Vzz_1e21_V_per_m2": 2.31, "asymmetry": 0.04, "isotope": "2H", "quadrupole_coupling_size_MHz": 0.16, "highest_NQR_line_MHz": 0.122}, "H9": {"Vzz_1e21_V_per_m2": 3.29, "asymmetry": 0.14, "isotope": "2H", "quadrupole_coupling_size_MHz": 0.228, "highest_NQR_line_MHz": 0.178}, "H10": {"Vzz_1e21_V_per_m2": 3.71, "asymmetry": 0.12, "isotope": "2H", "quadrupole_coupling_size_MHz": 0.256, "highest_NQR_line_MHz": 0.2}, "H11": {"Vzz_1e21_V_per_m2": 3.53, "asymmetry": 0.11, "isotope": "2H", "quadrupole_coupling_size_MHz": 0.244, "highest_NQR_line_MHz": 0.19}, "H12": {"Vzz_1e21_V_per_m2": 3.48, "asymmetry": 0.13, "isotope": "2H", "quadrupole_coupling_size_MHz": 0.24, "highest_NQR_line_MHz": 0.188}, "Si": {"Vzz_1e21_V_per_m2": -2.74, "asymmetry": 0.57}, "O1": {"Vzz_1e21_V_per_m2": -11.3, "asymmetry": 0.91, "isotope": "17O", "quadrupole_coupling_size_MHz": 7.01, "highest_NQR_line_MHz": 1.88}, "O2": {"Vzz_1e21_V_per_m2": -12.5, "asymmetry": 0.9, "isotope": "17O", "quadrupole_coupling_size_MHz": 7.72, "highest_NQR_line_MHz": 2.07}, "O3": {"Vzz_1e21_V_per_m2": 4.45, "asymmetry": 0.41, "isotope": "17O", "quadrupole_coupling_size_MHz": 2.75, "highest_NQR_line_MHz": 0.801}, "O4": {"Vzz_1e21_V_per_m2": 12.1, "asymmetry": 0.51, "isotope": "17O", "quadrupole_coupling_size_MHz": 7.46, "highest_NQR_line_MHz": 2.14}, "O5": {"Vzz_1e21_V_per_m2": -11.4, "asymmetry": 0.98, "isotope": "17O", "quadrupole_coupling_size_MHz": 7.07, "highest_NQR_line_MHz": 1.88}, "O6": {"Vzz_1e21_V_per_m2": 9.43, "asymmetry": 0.4, "isotope": "17O", "quadrupole_coupling_size_MHz": 5.84, "highest_NQR_line_MHz": 1.7}, "O7": {"Vzz_1e21_V_per_m2": 3.97, "asymmetry": 0.26, "isotope": "17O", "quadrupole_coupling_size_MHz": 2.46, "highest_NQR_line_MHz": 0.728}, "O8": {"Vzz_1e21_V_per_m2": -13.4, "asymmetry": 0.85, "isotope": "17O", "quadrupole_coupling_size_MHz": 8.3, "highest_NQR_line_MHz": 2.25}, "O9": {"Vzz_1e21_V_per_m2": -13.9, "asymmetry": 0.85, "isotope": "17O", "quadrupole_coupling_size_MHz": 8.62, "highest_NQR_line_MHz": 2.34}}}, "ground_state": {"method": "r²SCAN+rVV10", "program": "dft", "energy_above_hull_meV_per_atom": 0, "magnetic_order": "none"}, "notes_on_the_results": {"notes": ["Where the asymmetry is near 1, Vzz's sign and axis say little."]}, "run_times": {"this_property": ["r²SCAN+rVV10 single point with electric field gradients (48 atoms, 100 k-points): 14 s on 16 vCPUs (AMD EPYC)."]}}